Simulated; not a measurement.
{"step": "N2H4* → 2 NH2*", "covered_by": "chd*, 2 in the cell, or 1.2 a nm²", "abbreviations": {"chd": "1,3-cyclohexadiene, C6H8"}, "face": "Ru(10-15)", "about": "Part of a network of reactions for the thermal atomic layer deposition of Ru on itself. The slab was cut from the crystal at rev-vdW-DF2's lattice (a = 2.711, c = 4.276 Å), and is 7.2 Å thick, with its lowest 50% of atoms held. It has narrow (0001) terraces, between steps of both close-packed sorts. In rev-vdW-DF2's tests of this slab with Cl, CO and an adatom, a finer k-mesh than the energies' moved an energy of adsorption by up to 0.01 eV (0.6%), a wider cell (where the site was the same) by 0.01 eV (0.6%), and more held layers by 0.13 eV (7.0%), where the percentages are of those energies' mean size.", "method": "Plane-wave PAW DFT in our DFT code. rev-vdW-DF2 made the structures and vibrations, from starts that learned potentials proposed, and r²SCAN+rVV10, optB88-vdW and RPBE are single points on those structures. optB88-vdW is close kin to rev-vdW-DF2, so their agreement shows little. RPBE has no dispersion, so it binds large fragments too weakly, to the slab and to each other. A star marks what is adsorbed. Energies are electronic, with no zero-point energy unless they say so. PET-MAD ran with D3 dispersion. The slab is Ru100, with its lowest 50 atoms held, in a cell of 1.69 nm² by 25 Å, with a dipole correction. Its k-mesh is 2×2 shifted for structures and 2×2 shifted for energies, which are extrapolated from a Gaussian smearing of 0.2 eV. Each energy had a search for lower electronic states. rev-vdW-DF2's also tested for a magnet, and the other methods have spin only where it found one. In a bond or a structure the slab's atoms are marked (s) and the layer's (l), and z is from the slab's highest atom under the layer alone. Atoms count as bonded within 1.22 times the sum of their covalent radii plus 0.1 Å, and hollows of different stacking aren't told apart. Wavenumbers are with the slab held still, so by the reduced mass the stretch of a bond to one of its atoms is too low, by up to about half where that atom is much the lighter. The layer is held still too, so the stretch of a heavy atom's bond to one of its light atoms can be several times too low. The layer's copies are spectators, and whatever the equation names is added to them. Every structure has that same count, which stay whole on the slab but are arranged anew, and its energy is taken against the layer alone, as its own search arranged it, which needn't be the lowest way. What is added can squeeze the spectators into the rest of a small cell, which can cost more than on a wide face at this coverage. Only a metal atom that is added, bare or in a complex, may bond to spectators, and not if one of its ligands is their like. Any other bond to one counts as another species, and so as another step. Whether such a layer would form, or last at a process's temperature, isn't tested here. Each reactant and product is at its lowest found, in a cell of its own with the whole layer.", "the_layer_alone_in_rev-vdW-DF2": {"copies_by_their_bonds": {"C to 1 Ru (×4)": 2}}, "search": "The learned potential PET-MAD began 18 scans and 40 guesses with the bonds half made, tried tops in 64 further arrangements of the spectators, and refined the lowest. DFT tried 3 of its lowest paths, and a lower one may exist. Moves between sites, of the spectators too, are taken to be faster than the step.", "known_errors": ["Against 15 barriers of small molecules on Ru, Rh, Ir and NiAl, derived from measurements (three are those of functionals that match molecular beams, one of them RPBE), the mean absolute error was 0.41 eV (46% of the mean size) in rev-vdW-DF2, 0.50 (55%) in r²SCAN+rVV10, 0.35 (39%) in optB88-vdW and 0.16 (18%) in RPBE. On average rev-vdW-DF2 put the 7 from the gas 0.56 eV (77%) too low, the 5 splittings on the surface 0.29 eV (31%) too low and the 3 recombinations 0.28 eV (22%) too high. In rev-vdW-DF2, 29 differences between them of over 0.2 eV (0.87 on average) were 58% off, and 86% had the right sign. So rev-vdW-DF2 missed our pass mark (0.2 eV and 25%, with differences under 50% off and 85% right in sign). RPBE met it. Trends between faces are barely tested. No measured case had a halogen, a precursor or a large ligand, or was on Mo or a silicide.", "That check is of clean faces. Among spectators only two values were checked, water's binding among O on Ru and CO's barrier to burning among O on Rh (with 0.44 of a layer, against the measured 0.5), and the mean absolute error was 0.18 eV (20% of the mean size) in rev-vdW-DF2, 0.33 (37%) in r²SCAN+rVV10, 0.18 (21%) in optB88-vdW and 0.27 (30%) in RPBE. These are too few for a pass.", "A lower arrangement may exist. A fragment that is no step's reactant has seldom had such a start.", "Of 161 random states and tops on covered faces, a search twice as long from another seed found one lower by over 0.1 eV for 29 (18%), by 1.12 eV at most, and only a higher one for 25. It found one for 1 of the 2 that had none.", "In 14 random cases with no spin in the narrower cells, VASP's r²SCAN+rVV10 gave the saddles' heights over their two ends within 0.008 eV of this program's on average (1.0% of their mean size), and 0.04 eV at worst."], "outcome": "The top is a saddle that was converged on DFT's forces, with a negative curvature along its mode. DFT relaxations from its two sides gave the structures before and after it. Those could stop at 0.05 eV/Å, so either may be a shelf and no true minimum.", "top_above_the_reactants_eV": {"covered": {"rev-vdW-DF2": 0.22, "r²SCAN+rVV10": 0.31, "optB88-vdW": 0.17, "RPBE": 0.21, "range": "0.14 eV, 62% of their mean size (0.14 eV without RPBE)"}, "clean": {"rev-vdW-DF2": 0.3, "r²SCAN+rVV10": 0.39, "optB88-vdW": 0.26, "RPBE": 0.27}}, "top_above_the_free_molecule_eV": {"covered": {"rev-vdW-DF2": -1.4, "r²SCAN+rVV10": -1.47, "optB88-vdW": -1.42, "RPBE": -0.6, "range": "0.87 eV, 71% of their mean size (0.07 eV without RPBE)", "signs": "agree"}, "clean": {"rev-vdW-DF2": -1.74, "r²SCAN+rVV10": -1.85, "optB88-vdW": -1.74, "RPBE": -0.92}}, "top_above_the_products_eV": {"covered": {"rev-vdW-DF2": 2.72, "r²SCAN+rVV10": 2.98, "optB88-vdW": 2.7, "RPBE": 2.66, "range": "0.32 eV, 12% of their mean size (0.28 eV without RPBE)"}, "clean": {"rev-vdW-DF2": 2.72, "r²SCAN+rVV10": 2.93, "optB88-vdW": 2.72, "RPBE": 2.76}}, "reaction_energy_eV": {"covered": {"rev-vdW-DF2": -2.5, "r²SCAN+rVV10": -2.66, "optB88-vdW": -2.53, "RPBE": -2.45, "range": "0.21 eV, 8% of their mean size (0.16 eV without RPBE)", "signs": "agree"}, "clean": {"rev-vdW-DF2": -2.42, "r²SCAN+rVV10": -2.54, "optB88-vdW": -2.46, "RPBE": -2.49}}, "rise_of_the_top_from_the_clean_face_eV": {"rev-vdW-DF2": 0.34, "r²SCAN+rVV10": 0.39, "optB88-vdW": 0.32, "RPBE": 0.31, "range": "0.08 eV, 24% of their mean size (0.07 eV without RPBE)", "signs": "agree"}, "rates": {"about": "By transition-state theory, at kT/h over the highest in free energy of the top and the two sides, with no tunnelling, diffusion or count of equivalent paths. Where two fragments meet, a constant is per site, and is to be multiplied by both coverages. The adsorbate's atoms vibrate harmonically on a rigid slab, with imaginary modes and those under 50 cm⁻¹ raised to that, which understates the entropy of what is loosely bound. They leave out the layer's own vibrations and the entropy of its arrangements.", "°C": [200, 300, 400], "forward": {"rev-vdW-DF2_zero_point_change_to_the_top_eV": -0.1, "rev-vdW-DF2_prefactor_over_the_top_at_300_°C_per_s": "9.1e+12", "log10_rate_constant_per_s": {"rev-vdW-DF2": [11.7, 11.9, 12.2], "r²SCAN+rVV10": [10.6, 11.1, 11.5], "optB88-vdW": [12.1, 12.3, 12.5], "RPBE": [11.7, 12.0, 12.2], "range": [1.5, 1.2, 1.0], "range_without_RPBE": [1.5, 1.2, 1.0]}}, "backward": {"rev-vdW-DF2_zero_point_change_to_the_top_eV": 0.0, "rev-vdW-DF2_prefactor_over_the_top_at_300_°C_per_s": "1.4e+13", "log10_rate_constant_per_s": {"rev-vdW-DF2": [-15.8, -10.7, -7.1], "r²SCAN+rVV10": [-18.5, -13.0, -9.1], "optB88-vdW": [-15.7, -10.6, -7.1], "RPBE": [-15.2, -10.3, -6.8], "range": [3.3, 2.7, 2.3], "range_without_RPBE": [2.8, 2.4, 2.0]}}, "from_the_gas": {"about": "Of an ideal gas that is trapped at every collision, and then either leaves or takes this step, on 15 sites a nm². It assumes a free way to where the path begins, which may be a ready hole in the layer, so the real chance may be orders of magnitude lower.", "collisions_per_site_and_s_at_10_Pa": [14000.0, 13000.0, 12000.0], "log10_chance_per_collision_if_the_way_in_is_free": {"rev-vdW-DF2": [0.0, 0.0, 0.0], "r²SCAN+rVV10": [0.0, 0.0, 0.0], "optB88-vdW": [0.0, 0.0, 0.0], "RPBE": [0.0, 0.0, 0.0], "range": [0.0, 0.0, 0.0], "range_without_RPBE": [0.0, 0.0, 0.0]}}}, "in_rev-vdW-DF2": {"apart": {"N2H4*": "N to 1 Ru (×2)", "NH2*": "N to 2 Ru"}, "along_the_path": {"before": {"eV_against_the_top_on_the_structures_mesh": -0.22, "parting_N1–N4_Å": 1.47, "bonded": "N to 1 Ru (×2)"}, "top": {"eV_against_the_top_on_the_structures_mesh": 0.0, "parting_N1–N4_Å": 1.79, "bonded": "N to 1 Ru (×2)"}, "after": {"eV_against_the_top_on_the_structures_mesh": -2.79, "parting_N1–N4_Å": 5.42, "bonded": "N to 2 Ru (×2)"}}, "at_the_top": {"bonds_to_the_slab_Å": {"N1–Ru(s)": [2.07], "N4–Ru(s)": [2.07]}, "own_bonds_Å": {"N1–H2": 1.03, "N1–H3": 1.03, "N1–N4": 1.79, "N4–H5": 1.03, "N4–H6": 1.03}, "bader_charge_e": -0.06, "bader_charges_e": {"N1": -0.78, "H2": 0.37, "H3": 0.38, "N4": -0.78, "H5": 0.37, "H6": 0.38}, "work_function_eV": {"the_layer_alone": 4.21, "with_it": 3.64}, "wavenumbers_cm-1": "465i 75 105 195 404 407 512 515 828 896 925 935 1444 1477 3297 3303 3406 3409", "to_the_nearest_spectators_Å": ["H6–H(l) 2.78", "H2–H(l) 2.86"], "structure_Å": "N1 0.00 0.00 2.04; H2 -0.78 -0.17 2.70; H3 0.66 0.66 2.47; N4 0.87 -1.56 2.04; H5 0.36 -2.13 2.71; H6 1.80 -1.33 2.43; Ru(s) -0.47 0.25 0.05; Ru(s) 0.80 -2.10 0.04; H(l) 3.99 0.30 2.92; H(l) -3.60 -0.64 2.85"}}, "notes": ["Some of the clean face's values are from a cell of another width."], "doubts": ["The barrier to getting through the layer from the gas has no estimate here, and may be what limits this step."], "run_times": ["a search for a fragment's layers with the learned potential PET-MAD (198 atoms): 7,000 s on 16 vCPUs (AMD EPYC).", "anneals by molecular dynamics, and relaxations with a learned potential, and not DFT (128 atoms): 88 s on one shared H100.", "relaxations with a learned potential, and not DFT (128 atoms): 2 s on one shared H100.", "rev-vdW-DF2 relaxation of a slab in our DFT code, 4 runs (128 atoms): 254 to 761 s each on 16 vCPUs (AMD EPYC).", "rev-vdW-DF2 single point on a slab in our DFT code, with a search for lower electronic states, 3 runs (128 to 134 atoms): 129 to 1,408 s each on 16 vCPUs (AMD EPYC, Intel Xeon).", "a search for a fragment's poses with the learned potential PET-MAD (106 atoms): 258 s on 16 vCPUs (AMD EPYC).", "a search for a step's saddles with the learned potential PET-MAD, 2 runs (106 to 134 atoms): 1,205 to 1,993 s each on 16 vCPUs (AMD EPYC, Intel Xeon).", "a search for a fragment's poses among spectators with the learned potential PET-MAD (134 atoms): 535 s on 16 vCPUs (AMD EPYC).", "rev-vdW-DF2 search for a saddle and its ends in our DFT code, with the learned potential PET-MAD choosing the steps (134 atoms): 1,857 s on 16 vCPUs (AMD EPYC).", "r²SCAN+rVV10 single point on a slab in our DFT code, with a search for lower electronic states, 2 runs (128 to 134 atoms): 284 to 328 s each on 16 vCPUs (AMD EPYC).", "optB88-vdW single point on a slab in our DFT code, with a search for lower electronic states, 2 runs (128 to 134 atoms): 98 to 104 s each on 16 vCPUs (AMD EPYC, Intel Xeon).", "RPBE single point on a slab in our DFT code, with a search for lower electronic states, 2 runs (128 to 134 atoms): 58 to 68 s each on 16 vCPUs (AMD EPYC).", "rev-vdW-DF2 force constants of an adsorbate by finite differences in our DFT code (134 atoms): 4,737 s on 16 vCPUs (Intel Xeon)."]}